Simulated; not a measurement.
{"formula": "GdBi2O4I", "space_group": "P4/mmm", "property": "band gap and magnetic moments under pressure", "method": {"name": "r²SCAN, from cells of slightly less and more volume with the shape and atoms relaxed, at 0 K", "program": "dft", "known_error": "In our tests of r²SCAN on nine mostly stiff crystals without moments, the gap's dE/d ln V was on average 1.0 eV from the measured one and its dE/dP 7 meV per GPa, though a soft crystal's error per GPa can be many times that, and those tests say nothing of a magnet's slopes."}, "notes": ["The slopes leave out spin–orbit coupling, which can change them.", "The remaining notes are on the crystal's structure and ground state.", "The gap in r²SCAN is typically 20 to 30% too narrow, by our tests.", "With spin–orbit coupling a gap in r²SCAN is usually too narrow, so it needn't be nearer the real one than the gap without.", "r²SCAN can choose the wrong magnetic order, or give one to a crystal that really has none."], "caution": "Some of these results are doubtful; see the notes after them.", "structure": {"cell": {"a": 3.936, "c": 9.703}, "sites": [["Gd", "1a", 0, 0, 0], ["Bi", "2h", 0.5, 0.5, 0.256], ["O", "4i", 0, 0.5, 0.1448], ["I", "1b", 0, 0, 0.5]], "relaxed_in": "r²SCAN", "starting_structure": "a measured one from the Crystallography Open Database"}, "values": {"gap_slope_with_pressure_meV_per_GPa": 101, "gap_slope_with_log_volume_eV": -6.53, "least_direct_gap_slope_with_log_volume_eV": null, "log_moment_slope_with_log_volume": 0.01, "hydrostatic_bulk_modulus_GPa": 64.7}, "ground_state": {"method": "r²SCAN", "program": "dft", "energy_above_hull_meV_per_atom": 0, "band_gap_eV": 1.72, "band_gap_with_spin_orbit_eV": 1.31, "magnetic_order": "antiferromagnetic"}, "notes_on_the_results": {"notes": ["With 2% less and more volume (steps of 0.02 in ln V), and the shape and atoms relaxed, in the same magnetic order, the pressure changes by +1.35 and −1.23 GPa, which is a bulk modulus of 64.7 GPa. Each 1% of volume changes a by 0.18% and c by 0.64%.", "The r²SCAN gap changes by +126 meV when squeezed and by −135 meV when stretched, so dE/d ln V is −6.53 eV and dE/dP is 100.8 meV per GPa.", "The least direct gap changes by +62 meV when squeezed and by −149 meV when stretched. Those make no single slope. The squeezed side alone gives a dE/d ln V of −3.11 eV and the stretched side −7.47, and neither counts as a result.", "The integral of the spin density's size, which is 0.88 μB per atom, changes by −0.02% when squeezed and by +0.02% when stretched, so d ln m/d ln V is 0.01."]}, "run_times": {"this_property": ["r²SCAN relaxation in a fixed cell, 5 runs (16 atoms, 128 k-points, spin-polarised): from 12 s (1 step) to 29 s (4 steps) on 16 vCPUs (AMD EPYC), summing to 93 s.", "r²SCAN single point with band energies, 3 runs (16 atoms, 128 k-points, bands at 15 k-points, spin-polarised): 11 to 21 s each on 16 vCPUs, summing to 44 s.", "Together these used 37 vCPU-minutes."]}}